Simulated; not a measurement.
{"formula": "TaNbSi2Sb2", "space_group": "P4mm", "property": "relaxed structure and formation energy", "method": {"name": "r²SCAN", "program": "dft", "known_error": "On compounds other than oxides and halides in our tests, it missed measured formation enthalpies by 0.06 eV per atom and volumes by 1.6% on average. Its competing phases and elements may have used any of our builds. Put on one zero, their energies agreed within 0.13 meV per atom in nine of ten, but about one magnetic run in fifty ended in another state."}, "notes": ["A learned potential took the relaxation's first steps, and DFT finished it. No distortion of lower symmetry was looked for, except any that an order of spins or orbitals brings, so the crystal may be unstable against one.", "The values with spin–orbit coupling rest on a further run, with no atom moved. All the others leave it out.", "The hull is built from a list of measured and predicted phases of these elements, in the same method. Most of those were relaxed by a learned potential and then loosely by DFT, which in a few left the potential's cell as it was.", "In our tests the cohesive energies of 22 transition metals missed by 0.4 eV per atom on average, and a compound carries its elements' errors in proportion.", "The states at the Fermi level are averaged over about 0.1 eV.", "A label such as Sb1 counts that element's sites, in the structure's order.", "Our list of phases has no other structure of this formula, so none was compared."], "values": {"formation_energy_eV_per_atom": -0.392, "energy_above_hull_meV_per_atom": 33, "cohesive_energy_eV_per_atom": 5.19, "band_gap_eV": 0.0, "states_at_fermi_level_per_eV_per_atom": 0.17, "unenhanced_sommerfeld_coefficient_mJ_per_K2_per_mol_of_atoms": 0.4, "density_g_per_cm3": 8.7, "volume_Å3_per_atom": 18.24, "magnetic_order": "none", "formation_energy_with_spin_orbit_eV_per_atom": -0.39, "band_gap_with_spin_orbit_eV": 0.0, "states_at_fermi_level_with_spin_orbit_per_eV_per_atom": 0.16, "dimensions_of_bonding": 3, "is_polar": true, "nearest_neighbours_Å": {"Si–Si": 2.59, "Ta–Si": 2.67, "Nb–Si": 2.68, "Nb–Sb": 2.84, "Ta–Sb": 2.84}, "neighbours": {"Ta": "4 Si at 2.67 Å and 5 Sb (4 at 2.84 and 1 at 3.10 Å)", "Nb": "4 Si at 2.68 Å and 5 Sb (4 at 2.84 and 1 at 3.09 Å)", "Si": "4 Si at 2.59 Å, 2 Ta at 2.67 Å and 2 Nb at 2.68 Å", "Sb1": "4 Nb at 2.84 Å, 1 Ta at 3.10 Å and 4 Sb at 3.22 Å", "Sb2": "4 Ta at 2.84 Å, 1 Nb at 3.09 Å and 4 Sb at 3.22 Å"}, "shortest_distances_of_other_pairs_Å": {"Si–Sb": 3.63, "Ta–Ta": 3.66, "Nb–Nb": 3.66}, "lowest_mixture_of_other_formulas": [{"formula": "NbSiSb", "space_group": "P4/nmm", "share_of_atoms": 0.447, "formation_energy_eV_per_atom": -0.462, "structure_is_by_analogy": true}, {"formula": "Ta5Si3", "space_group": "I4/mcm", "share_of_atoms": 0.21, "formation_energy_eV_per_atom": -0.669, "structure_is_from": "the Materials Project"}, {"formula": "Sb", "share_of_atoms": 0.184}, {"formula": "Ta2NbSi6", "space_group": "C222", "share_of_atoms": 0.158, "formation_energy_eV_per_atom": -0.486, "structure_is_from": "Alexandria"}], "energy_above_that_mixture_meV_per_atom": 33}, "structure": {"cell": {"a": 3.656, "c": 8.186}, "sites": [["Ta", "1a", 0, 0, 0], ["Nb", "1b", 0.5, 0.5, 0.4776], ["Si", "2c", 0.5, 0, 0.2377], ["Sb", "1a", 0, 0, 0.6217], ["Sb", "1b", 0.5, 0.5, 0.8553]], "relaxed_in": "r²SCAN", "before_relaxation": {"source": "a calculated one from the Open Quantum Materials Database", "space_group": "P4mm", "cell": {"a": 3.669, "c": 8.227}, "sites": [["Ta", "1a", 0, 0, 0], ["Nb", "1b", 0.5, 0.5, 0.4769], ["Si", "2c", 0.5, 0, 0.2376], ["Sb", "1a", 0, 0, 0.6216], ["Sb", "1b", 0.5, 0.5, 0.8542]]}}, "notes_on_the_results": {"notes": ["The formation energy is relative to bcc Ta, bcc Nb, diamond Si and rhombohedral Sb.", "No lower state came from starting with parallel spins.", "Its electrons could fill whole bands, but these overlap the next by at least 0.84 eV."]}, "run_times": {"relaxation_and_ground_state": ["The learned potential PET-MAD, first guess at the structure, which DFT may not use (6 atoms): 11 s on 4 vCPUs (AMD EPYC).", "r²SCAN single point, 5 runs (6 atoms): from 7 s (294 k-points, light settings) to 13 s (768 k-points) on 4 vCPUs (AMD EPYC), summing to 48 s.", "r²SCAN relaxation (6 atoms, 384 k-points, 7 steps): 21 s on 4 vCPUs (AMD EPYC).", "r²SCAN single point with band energies (6 atoms, 384 k-points, bands at 205 k-points): 16 s on 4 vCPUs (AMD EPYC).", "r²SCAN single point with density of states (6 atoms, 216 k-points, 1,728-point k-mesh for the density of states): 15 s on 4 vCPUs (AMD EPYC).", "r²SCAN+SOC single point with density of states (6 atoms, 216 k-points, 1,728-point k-mesh for the density of states): 22 s on 16 vCPUs (Intel Xeon).", "Together these used 13 vCPU-minutes."]}}